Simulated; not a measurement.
{"formula": "NiAl", "space_group": "Pm-3m", "property": "relaxed structure and ground state", "method": {"name": "PBE+D3", "program": "dft", "in_general": "The crystal is relaxed with density functional theory in a plane-wave PAW code, using PBE+D3, with spin. That is PBE, a GGA functional, with the D3(BJ) correction for dispersion forces. DFT starts from a learned potential's guess (PET-MAD or PET-OMat) where that lies near the starting structure, and from the starting structure too where the guess goes far. A few collinear magnetic orders are tried wherever a moment survives, and the relaxation keeps the starting symmetry unless such an order lowers it. All this is at 0 K, for perfectly ordered crystals, without zero-point energy, spin–orbit coupling or a Hubbard U."}, "values": {"volume_Å3_per_atom": 11.66, "density_g_per_cm3": 6.1, "formation_energy_eV_per_atom": -0.692, "band_gap_eV": 0.0, "magnetic_order": "none"}, "structure": {"cell": {"a": 2.857}, "sites": [["Ni", "1a", 0, 0, 0], ["Al", "1b", 0.5, 0.5, 0.5]], "relaxed_in": "PBE+D3", "starting_structure": "a measured one from the Crystallography Open Database", "before_relaxation": {"space_group": "Pm-3m", "cell": {"a": 2.881}, "sites": [["Ni", "1a", 0, 0, 0], ["Al", "1b", 0.5, 0.5, 0.5]]}}, "measured": ["Measured at an unlisted temperature: a = 2.881 Å (Wyckoff, Crystal Structures, volume 1, 1963; COD 9008802). The relaxed volume is 2.5% smaller."], "notes_on_the_results": {"notes": ["Relaxed NiAl: space group Pm-3m, 2 atoms in the primitive cell, 11.66 Å³ per atom, 6.10 g/cm³", "Neighbours: Ni has 8 Al at 2.47 Å and 6 Ni at 2.86 Å. Al has 8 Ni at 2.47 Å and 6 Al at 2.86 Å.", "Formation energy: −0.692 eV per atom, from ferromagnetic fcc Ni (space group Fm-3m) and fcc Al (space group Fm-3m).", "Magnetism: no moments. No lower state came from starting with parallel spins.", "Band gap (PBE+D3): none, so it is a metal. The density of states at the Fermi level, averaged over about 0.1 eV, is 0.40 per eV per atom."]}, "run_times": {"this_calculation": ["PBE+D3 single point, 4 runs (2 atoms): from 1 s (2,916 k-points, light settings) to 3 s (2,916 k-points, spin-polarised, light settings) on 4 vCPUs, summing to 9 s.", "PBE+D3 relaxation, 2 runs (2 atoms, 4 steps): 3 s (3,456 k-points) and 9 s (9,826 k-points) on 4 vCPUs (AMD EPYC).", "PBE+D3 single point with band energies (2 atoms, 2,048 k-points, bands at 288 k-points): 3 s on 4 vCPUs (Intel Xeon).", "s-dftd3, D3 dispersion energies at several volumes (2 atoms): 1 s on 4 vCPUs (AMD EPYC).", "Together these used 1.7 vCPU-minutes."]}}